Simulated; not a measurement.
{"material": "TiN on O-terminated diamond(111)", "family": "contacts to diamond", "design": {"semiconductor": "diamond", "face": "(111)", "contact": "TiN", "termination": "O"}, "name": "TiN on O-terminated diamond(111)", "semiconductor": "diamond", "semiconductor_face": "(111)", "contact": "TiN", "contact_structure": "rock salt", "contact_space_group": "Fm-3m", "spin": "none, so any magnetic order is left out", "terminating_element": "O", "segregated_element": null, "method": "Periodic cells of alternating semiconductor and contact, each with two interfaces and its own orientation of the contact, which takes the strain. The learned potential PET-MAD chose each cell's endings and arrangement. Our DFT code then relaxed all but the semiconductor's middle in r²SCAN (PAW, 480 eV). A barrier joins r²SCAN's Fermi level to the bulk's HSE06 band edges through the electrostatic potential in that middle, with spin–orbit coupling in the valence edge. It and the interface energy are means of the cell's two interfaces. The interface energy is against the bulk semiconductor and the strained contact, whose strain energy is the learned potential's, at the chemical potentials given, which are in the middle of any range that is left free, and against the pure element for any added atoms. That with no reservoir has each cell at the potentials that favour it least, of those that the two crystals allow. A relaxation has settled once its forces are under 0.12 eV/Å and the next step promises under 0.03 eV, or once they are under 0.35 eV/Å and two steps have gained under 0.03 eV.", "check_against_measurements": {"summary": "This method failed its comparison with measurements on such contacts. Against published hole barriers of 38 contacts on bare or terminated diamond, it was 0.62 eV off (root mean square), and 0.31 eV too high on average. The difference between two contacts or terminations was 0.66 eV off, which ties with the 0.67 eV of predicting none. Compounds and interface energies are unchecked. That comparison came before terminated faces were made to keep their order, and a rerun of most of those cases was no better. The calculated gap is 5.30 eV, against a measured 5.47 (as quoted by Baumann and Nemanich, Journal of Applied Physics 83, 2072, 1998). So these values are this method's, and aren't known to be a real contact's.", "properties": {}}, "notes": ["the interface energy includes the added atoms' binding, against their own gas or crystal, so it can be negative", "every interface is clean and at 0 K; the search lets the outer 3 to 4 Å of each crystal mix, which for a reactive metal can take up most or all of the contact, as that may be only 11 Å thick", "the search is short and can miss the lowest arrangement, and the barriers have no image lowering or band bending", "the k-mesh is shifted to leave out the zone's centre, so states at a band's very edge aren't sampled; a negative barrier means that the Fermi level lies in the band, and its size is rough", "VASP supplied the band edges' small steps from the k-mesh to the true extrema, and the spin–orbit shift", "each face has one terminating atom for each of its outer atoms, and the search favoured arrangements that keep that layer on it under the contact"], "electron_barrier_eV": 3.52, "hole_barrier_eV": 1.78, "hse06_band_gap_eV": 5.3, "interface_energy_J_per_m2": -3.92, "interface_energy_with_no_reservoir_J_per_m2": -2.69, "values_are": "means over the cells", "cells_without_a_result": 0, "barrier_standard_error_eV": 0.26, "barrier_standard_error_is": "from the 0.52 eV by which such a contact's cells usually scatter", "chemical_potentials_against_the_elements_eV": {"C": 0.0, "Ti": -1.95, "N": -1.95}, "cells": [{"contact_face": "(100)", "contact_strains_percent": [3.0, -0.9], "area_angstrom2": 27.4, "formula": "C100N18O10Ti21", "electron_barrier_eV": 3.52, "hole_barrier_eV": 1.78, "interface_energy_J_per_m2": -4.05, "rough_electron_barriers_at_the_semiconductors_upper_and_lower_faces_from_the_field_in_its_middle_eV": [3.42, 3.62], "k_mesh": [6, 4, 1], "largest_force_eV_per_angstrom": 0.223, "relaxation_settled": true, "thickest_mixed_layer_angstrom": 0.0, "contact_atoms": 39, "contact_atoms_over_3.6_angstrom_from_the_semiconductors": 33, "structure_from_the_learned_potential": {"lattice_angstrom": [[0.0, 4.361, 0.0], [-6.294, -2.18, 0.0], [-2.149, -1.518, 37.855]], "species": ["N", "N", "N", "Ti", "Ti", "Ti", "N", "N", "N", "Ti", "Ti", "Ti", "O", "O", "O", "O", "O", "C", "C", "C", "C", "C", "C", "C", "C", "C", "C", "C", "C", "C", "C", "C", "C", "C", "C", "C", "C", "C", "C", "C", "C", "C", "C", "C", "C", "C", "C", "C", "C", "C", "C", "C", "C", "C", "C", "C", "C", "C", "C", "C", "C", "C", "C", "C", "C", "C", "C", "C", "C", "C", "C", "C", "C", "C", "C", "C", "C", "C", "C", "C", "C", "C", "C", "C", "C", "C", "C", "C", "C", "C", "C", "C", "C", "C", "C", "C", "C", "C", "C", "C", "C", "C", "C", "C", "C", "C", "C", "C", "C", "C", "C", "C", "C", "C", "C", "C", "C", "O", "O", "O", "O", "O", "Ti", "Ti", "Ti", "Ti", "Ti", "N", "Ti", "N", "N", "N", "N", "N", "Ti", "Ti", "Ti", "N", "N", "N", "Ti", "Ti", "Ti", "N", "N", "N", "Ti", "Ti", "Ti"], "cartesian_positions_angstrom": [[-2.468, 3.291, -16.13], [-0.372, 1.106, -16.126], [-4.568, 1.107, -16.122], [-4.567, -1.077, -15.988], [-0.373, 3.284, -15.971], [-2.469, 1.104, -15.932], [-2.486, 1.155, -14.056], [-0.347, 3.255, -14.056], [-4.576, -1.094, -14.054], [-4.625, 1.178, -13.35], [-0.292, 1.209, -13.312], [-2.492, 3.163, -13.271], [-3.751, 2.172, -11.94], [-5.094, 0.016, -11.93], [-1.287, 2.172, -11.941], [-6.266, -2.165, -11.916], [-2.522, -0.032, -11.885], [-5.056, 0.012, -10.53], [-3.778, 2.175, -10.535], [-1.271, 2.176, -10.537], [-6.294, -2.17, -10.526], [-2.526, -0.021, -10.512], [-3.786, 0.724, -10.015], [-5.04, -1.448, -10.022], [-1.266, 0.725, -10.01], [-0.013, 2.911, -10.011], [-2.524, 2.894, -10.006], [-3.785, 0.724, -8.473], [-5.038, -1.454, -8.481], [-1.263, 0.728, -8.472], [-0.009, 2.909, -8.471], [-2.522, 2.902, -8.473], [-5.043, 1.453, -7.964], [-3.783, -0.732, -7.961], [-6.299, -0.728, -7.966], [-1.268, 3.634, -7.96], [-2.524, 1.452, -7.964], [-5.04, 1.455, -6.424], [-3.783, -0.728, -6.421], [-6.293, -0.726, -6.427], [-1.261, 3.635, -6.421], [-2.524, 1.454, -6.424], [-2.522, 0.001, -5.911], [-0.003, 0.001, -5.912], [-1.26, 2.179, -5.914], [-5.04, 0.003, -5.906], [-3.782, 2.178, -5.906], [-2.522, 0.001, -4.369], [-1.258, 2.182, -4.372], [-5.037, 0.002, -4.368], [-0.0, 0.0, -4.373], [-3.78, 2.181, -4.367], [-5.039, -1.451, -3.853], [-2.52, 2.906, -3.854], [-3.781, 0.727, -3.852], [-0.001, 2.908, -3.853], [-1.26, 0.727, -3.857], [-5.036, -1.454, -2.313], [-2.518, 2.907, -2.313], [-3.777, 0.727, -2.313], [0.0, 2.907, -2.313], [-1.259, 0.727, -2.313], [-3.777, -0.727, -1.799], [-1.259, 3.634, -1.799], [-2.518, 1.454, -1.799], [-5.036, 1.454, -1.799], [0.0, 1.454, -1.799], [-3.777, -0.727, -0.257], [-1.259, 3.634, -0.257], [-2.518, 1.454, -0.257], [-5.036, 1.454, -0.257], [0.0, 1.454, -0.257], [-2.518, 0.0, 0.257], [0.0, 4.361, 0.257], [-1.259, 2.18, 0.257], [-3.777, 2.18, 0.257], [-5.036, 0.0, 0.257], [-2.518, 0.0, 1.799], [0.0, 4.361, 1.799], [-1.259, 2.18, 1.799], [-3.777, 2.18, 1.799], [-5.036, 0.0, 1.799], [-1.259, 0.727, 2.313], [-5.036, -1.454, 2.313], [0.0, 2.907, 2.313], [-2.518, 2.907, 2.313], [-3.777, 0.727, 2.313], [-1.261, 0.727, 3.852], [-5.034, -1.454, 3.856], [-0.002, 2.907, 3.852], [-2.517, 2.91, 3.853], [-3.779, 0.726, 3.85], [-5.037, 1.451, 4.362], [-6.295, -0.728, 4.362], [-3.776, -0.727, 4.363], [-1.258, 3.634, 4.365], [-2.521, 1.455, 4.362], [-5.042, 1.457, 5.901], [-3.777, -0.724, 5.9], [-6.297, -0.724, 5.902], [-1.26, 3.636, 5.902], [-2.523, 1.457, 5.906], [-0.005, 0.004, 6.42], [-2.519, 0.0, 6.411], [-5.036, 0.001, 6.414], [-3.786, 2.185, 6.419], [-1.259, 2.184, 6.417], [-2.52, -0.002, 7.945], [-0.004, 0.002, 7.959], [-5.035, -0.002, 7.955], [-3.79, 2.185, 7.963], [-1.255, 2.18, 7.961], [-2.521, 2.9, 8.458], [-1.269, 0.721, 8.473], [-3.77, 0.723, 8.469], [-5.056, -1.442, 8.488], [-6.28, 0.737, 8.483], [-2.515, 2.874, 9.843], [-1.298, 0.707, 9.873], [-3.734, 0.71, 9.871], [-6.228, 0.774, 9.884], [-5.104, -1.407, 9.887], [-2.518, -0.224, 11.133], [-4.727, 1.66, 11.194], [-0.306, 1.66, 11.192], [-2.519, 1.764, 13.32], [-4.61, -0.413, 13.32], [-2.52, -0.422, 13.261], [-0.428, 3.947, 13.32], [-0.419, 1.767, 13.282], [-4.62, 1.767, 13.282], [-0.422, 3.947, 15.399], [-4.619, -0.414, 15.397], [-2.52, 1.763, 15.39], [-2.522, -0.418, 15.36], [-0.423, 1.77, 15.366], [-4.622, 1.769, 15.366], [-0.422, 1.767, 17.498], [-4.618, 1.767, 17.498], [-2.52, -0.415, 17.496], [-2.522, 1.766, 17.513], [-0.423, 3.948, 17.518], [-4.619, -0.412, 17.511], [-0.422, 3.947, 19.641], [-4.618, -0.412, 19.632], [-2.519, 1.766, 19.638], [-2.525, -0.413, 19.616], [-0.42, 1.768, 19.617], [-4.618, 1.768, 19.617]]}, "structure_relaxed_in_r2scan": {"lattice_angstrom": [[0.0, 4.361, 0.0], [-6.294, -2.18, 0.0], [-2.183, -1.514, 37.804]], "species": ["N", "N", "N", "Ti", "Ti", "Ti", "N", "N", "N", "Ti", "Ti", "Ti", "O", "O", "O", "O", "O", "C", "C", "C", "C", "C", "C", "C", "C", "C", "C", "C", "C", "C", "C", "C", "C", "C", "C", "C", "C", "C", "C", "C", "C", "C", "C", "C", "C", "C", "C", "C", "C", "C", "C", "C", "C", "C", "C", "C", "C", "C", "C", "C", "C", "C", "C", "C", "C", "C", "C", "C", "C", "C", "C", "C", "C", "C", "C", "C", "C", "C", "C", "C", "C", "C", "C", "C", "C", "C", "C", "C", "C", "C", "C", "C", "C", "C", "C", "C", "C", "C", "C", "C", "C", "C", "C", "C", "C", "C", "C", "C", "C", "C", "C", "C", "C", "C", "C", "C", "C", "O", "O", "O", "O", "O", "Ti", "Ti", "Ti", "Ti", "Ti", "N", "Ti", "N", "N", "N", "N", "N", "Ti", "Ti", "Ti", "N", "N", "N", "Ti", "Ti", "Ti", "N", "N", "N", "Ti", "Ti", "Ti"], "cartesian_positions_angstrom": [[-2.437, 3.276, -16.05], [-0.343, 1.09, -16.052], [-4.535, 1.088, -16.049], [-4.533, -1.091, -15.985], [-0.346, 3.267, -15.956], [-2.436, 1.09, -15.911], [-2.47, 1.162, -14.024], [-0.297, 3.23, -14.026], [-4.548, -1.115, -14.024], [-4.576, 1.168, -13.365], [-0.237, 1.216, -13.295], [-2.467, 3.149, -13.261], [-3.73, 2.171, -11.932], [-5.072, 0.013, -11.934], [-1.272, 2.175, -11.931], [-6.268, -2.166, -11.91], [-2.513, -0.023, -11.89], [-5.047, 0.013, -10.543], [-3.77, 2.174, -10.538], [-1.261, 2.178, -10.539], [-6.287, -2.166, -10.534], [-2.517, -0.022, -10.524], [-3.776, 0.724, -10.022], [-5.032, -1.447, -10.022], [-1.258, 0.727, -10.015], [-0.004, 2.914, -10.02], [-2.515, 2.896, -10.009], [-3.78, 0.72, -8.476], [-5.038, -1.459, -8.478], [-1.263, 0.719, -8.475], [-0.005, 2.904, -8.477], [-2.522, 2.898, -8.473], [-5.038, 1.448, -7.966], [-3.783, -0.734, -7.964], [-6.299, -0.731, -7.969], [-1.263, 3.628, -7.961], [-2.52, 1.448, -7.963], [-5.036, 1.453, -6.424], [-3.779, -0.734, -6.423], [-6.297, -0.733, -6.427], [-1.267, 3.631, -6.42], [-2.521, 1.447, -6.424], [-2.525, -0.002, -5.91], [-0.004, -0.007, -5.91], [-1.262, 2.176, -5.913], [-5.038, -0.004, -5.915], [-3.776, 2.175, -5.909], [-2.518, 0.0, -4.37], [-1.257, 2.178, -4.372], [-5.035, -0.0, -4.372], [-0.005, 0.002, -4.367], [-3.776, 2.182, -4.368], [-5.037, -1.454, -3.855], [-2.515, 2.908, -3.856], [-3.777, 0.727, -3.855], [0.001, 2.907, -3.856], [-1.262, 0.728, -3.852], [-5.036, -1.454, -2.313], [-2.518, 2.907, -2.313], [-3.777, 0.727, -2.313], [0.0, 2.907, -2.313], [-1.259, 0.727, -2.313], [-3.777, -0.727, -1.799], [-1.259, 3.634, -1.799], [-2.518, 1.454, -1.799], [-5.036, 1.454, -1.799], [0.0, 1.454, -1.799], [-3.777, -0.727, -0.257], [-1.259, 3.634, -0.257], [-2.518, 1.454, -0.257], [-5.036, 1.454, -0.257], [0.0, 1.454, -0.257], [-2.518, 0.0, 0.257], [0.0, 4.361, 0.257], [-1.259, 2.18, 0.257], [-3.777, 2.18, 0.257], [-5.036, 0.0, 0.257], [-2.518, 0.0, 1.799], [0.0, 4.361, 1.799], [-1.259, 2.18, 1.799], [-3.777, 2.18, 1.799], [-5.036, 0.0, 1.799], [-1.259, 0.727, 2.313], [-5.036, -1.454, 2.313], [0.0, 2.907, 2.313], [-2.518, 2.907, 2.313], [-3.777, 0.727, 2.313], [-1.262, 0.733, 3.854], [-5.038, -1.447, 3.854], [-0.001, 2.911, 3.858], [-2.521, 2.916, 3.852], [-3.78, 0.73, 3.855], [-5.035, 1.461, 4.367], [-6.297, -0.724, 4.37], [-3.779, -0.723, 4.367], [-1.262, 3.64, 4.369], [-2.521, 1.462, 4.366], [-5.044, 1.46, 5.908], [-3.783, -0.717, 5.907], [-6.296, -0.718, 5.91], [-1.26, 3.641, 5.91], [-2.52, 1.461, 5.911], [-0.005, 0.01, 6.424], [-2.521, 0.005, 6.417], [-5.039, 0.007, 6.424], [-3.785, 2.189, 6.425], [-1.257, 2.189, 6.426], [-2.52, -0.002, 7.953], [-0.004, 0.001, 7.964], [-5.034, 0.003, 7.964], [-3.784, 2.18, 7.976], [-1.25, 2.181, 7.972], [-2.515, 2.902, 8.474], [-1.269, 0.722, 8.477], [-3.768, 0.72, 8.48], [-5.056, -1.442, 8.494], [-6.275, 0.736, 8.496], [-2.517, 2.851, 9.848], [-1.299, 0.697, 9.874], [-3.734, 0.696, 9.879], [-6.229, 0.787, 9.887], [-5.098, -1.394, 9.887], [-2.513, -0.217, 11.137], [-4.744, 1.644, 11.196], [-0.308, 1.655, 11.204], [-2.526, 1.741, 13.324], [-4.616, -0.424, 13.327], [-2.523, -0.431, 13.263], [-0.427, 3.937, 13.325], [-0.431, 1.755, 13.294], [-4.614, 1.758, 13.291], [-0.425, 3.934, 15.411], [-4.621, -0.426, 15.411], [-2.523, 1.758, 15.4], [-2.518, -0.43, 15.358], [-0.428, 1.759, 15.363], [-4.623, 1.76, 15.364], [-0.424, 1.756, 17.51], [-4.621, 1.758, 17.51], [-2.523, -0.421, 17.508], [-2.527, 1.756, 17.544], [-0.422, 3.938, 17.553], [-4.62, -0.422, 17.536], [-0.426, 3.938, 19.644], [-4.623, -0.423, 19.635], [-2.521, 1.759, 19.64], [-2.525, -0.419, 19.636], [-0.423, 1.759, 19.638], [-4.62, 1.755, 19.633]]}}, {"contact_face": "(311)", "contact_strains_percent": [1.5, -2.9], "area_angstrom2": 43.9, "formula": "C160N27O16Ti30", "electron_barrier_eV": 3.4, "hole_barrier_eV": 1.9, "interface_energy_J_per_m2": -3.91, "k_mesh": [4, 4, 1], "largest_force_eV_per_angstrom": 0.312, "relaxation_settled": true, "thickest_mixed_layer_angstrom": 0.0, "contact_atoms": 57, "contact_atoms_over_3.6_angstrom_from_the_semiconductors": 49, "structure_from_the_learned_potential": {"lattice_angstrom": [[-1.259, 6.541, 0.0], [-6.294, -2.18, 0.0], [-2.813, -2.039, 36.435]], "species": ["N", "N", "N", "Ti", "Ti", "Ti", "N", "N", "N", "Ti", "Ti", "N", "N", "N", "Ti", "Ti", "Ti", "Ti", "O", "O", "O", "O", "O", "O", "O", "O", "C", "C", "C", "C", "C", "C", "C", "C", "C", "C", "C", "C", "C", "C", "C", "C", "C", "C", "C", "C", "C", "C", "C", "C", "C", "C", "C", "C", "C", "C", "C", "C", "C", "C", "C", "C", "C", "C", "C", "C", "C", "C", "C", "C", "C", "C", "C", "C", "C", "C", "C", "C", "C", "C", "C", "C", "C", "C", "C", "C", "C", "C", "C", "C", "C", "C", "C", "C", "C", "C", "C", "C", "C", "C", "C", "C", "C", "C", "C", "C", "C", "C", "C", "C", "C", "C", "C", "C", "C", "C", "C", "C", "C", "C", "C", "C", "C", "C", "C", "C", "C", "C", "C", "C", "C", "C", "C", "C", "C", "C", "C", "C", "C", "C", "C", "C", "C", "C", "C", "C", "C", "C", "C", "C", "C", "C", "C", "C", "C", "C", "C", "C", "C", "C", "C", "C", "C", "C", "C", "C", "C", "C", "C", "C", "C", "C", "C", "C", "C", "C", "C", "C", "C", "C", "C", "C", "C", "C", "C", "C", "O", "O", "O", "O", "O", "O", "O", "O", "Ti", "Ti", "Ti", "Ti", "N", "N", "N", "Ti", "Ti", "N", "N", "N", "Ti", "Ti", "Ti", "N", "N", "N", "Ti", "Ti", "Ti", "N", "N", "N", "Ti", "Ti", "Ti", "N", "N", "N", "Ti", "Ti", "Ti", "N", "N", "N", "Ti", "Ti", "Ti"], "cartesian_positions_angstrom": [[-3.384, 1.45, -16.76], [-5.902, 2.874, -16.722], [-0.883, -0.041, -16.684], [-1.496, 1.879, -16.025], [-3.955, 3.298, -15.992], [-5.136, -1.671, -15.944], [-4.523, 5.252, -15.379], [-2.057, 3.781, -15.289], [-5.806, 0.094, -15.237], [-6.345, 1.984, -15.041], [-2.66, 5.767, -14.929], [-7.011, 3.902, -14.269], [-4.452, 2.462, -14.2], [-1.921, 1.088, -14.174], [-6.43, -0.919, -13.287], [-2.547, 2.976, -13.263], [-3.706, 0.621, -13.232], [-5.706, 3.359, -12.905], [-5.089, -0.009, -12.01], [-2.528, 4.326, -11.986], [-1.272, 2.172, -11.954], [-2.564, 0.012, -11.93], [-3.831, 2.18, -11.933], [-7.491, 4.313, -11.914], [-6.328, 2.108, -11.862], [-4.958, 4.491, -11.842], [-2.524, 4.348, -10.578], [-5.054, -0.006, -10.565], [-2.539, -0.002, -10.55], [-1.267, 2.181, -10.549], [-7.549, 4.354, -10.532], [-3.785, 2.174, -10.526], [-6.314, 2.167, -10.481], [-5.027, 4.382, -10.466], [-2.526, 2.899, -10.032], [-3.79, 0.724, -10.027], [-1.27, 0.723, -10.037], [-1.276, 5.084, -10.01], [-6.303, 0.718, -10.014], [-5.046, -1.452, -9.999], [-3.77, 5.089, -9.999], [-5.042, 2.904, -9.993], [-3.789, 0.724, -8.478], [-2.523, 2.906, -8.486], [-1.261, 0.724, -8.489], [-3.77, 5.093, -8.466], [-1.267, 5.085, -8.475], [-5.043, -1.449, -8.465], [-6.295, 0.715, -8.474], [-5.034, 2.9, -8.467], [-2.521, 1.453, -7.972], [-3.782, -0.725, -7.958], [-6.296, 3.63, -7.959], [-1.262, 3.628, -7.964], [-3.778, 3.634, -7.96], [-6.302, -0.729, -7.958], [-5.042, 1.449, -7.96], [-2.519, 5.816, -7.953], [-3.774, -0.722, -6.417], [-6.296, 3.635, -6.418], [-2.518, 1.45, -6.427], [-3.77, 3.635, -6.421], [-6.301, -0.725, -6.42], [-5.036, 1.457, -6.424], [-2.514, 5.819, -6.415], [-1.262, 3.634, -6.42], [-5.033, 4.361, -5.91], [-5.039, 0.004, -5.909], [-6.296, 2.179, -5.91], [-3.773, 2.179, -5.909], [-1.265, 2.181, -5.906], [-2.515, 0.002, -5.904], [-2.518, 4.364, -5.904], [-7.553, 4.364, -5.904], [-3.779, 2.178, -4.369], [-5.038, 0.005, -4.368], [-6.293, 2.184, -4.372], [-5.036, 4.359, -4.366], [-2.518, 0.001, -4.366], [-2.517, 4.365, -4.367], [-1.259, 2.182, -4.364], [-6.292, -2.18, -4.367], [-5.036, -1.45, -3.856], [-6.295, 0.732, -3.852], [-3.777, 5.088, -3.855], [-3.777, 0.727, -3.853], [-5.034, 2.905, -3.852], [-1.258, 5.088, -3.854], [-1.258, 0.725, -3.854], [-2.521, 2.91, -3.858], [-5.036, -1.454, -2.313], [-6.294, 0.727, -2.313], [-3.777, 5.088, -2.313], [-3.777, 0.727, -2.313], [-5.036, 2.907, -2.313], [-1.259, 5.088, -2.313], [-1.259, 0.727, -2.313], [-2.518, 2.907, -2.313], [-3.777, -0.727, -1.799], [-5.036, 1.454, -1.799], [-2.518, 5.814, -1.799], [-2.518, 1.454, -1.799], [-3.777, 3.634, -1.799], [-6.294, 3.634, -1.799], [-6.294, -0.727, -1.799], [-1.259, 3.634, -1.799], [-3.777, -0.727, -0.257], [-5.036, 1.454, -0.257], [-2.518, 5.814, -0.257], [-2.518, 1.454, -0.257], [-3.777, 3.634, -0.257], [-6.294, 3.634, -0.257], [-6.294, -0.727, -0.257], [-1.259, 3.634, -0.257], [-2.518, 0.0, 0.257], [-3.777, 2.18, 0.257], [-6.294, -2.18, 0.257], [-1.259, 2.18, 0.257], [-2.518, 4.361, 0.257], [-5.036, 4.361, 0.257], [-5.036, 0.0, 0.257], [-6.294, 2.18, 0.257], [-2.518, 0.0, 1.799], [-3.777, 2.18, 1.799], [-6.294, -2.18, 1.799], [-1.259, 2.18, 1.799], [-2.518, 4.361, 1.799], [-5.036, 4.361, 1.799], [-5.036, 0.0, 1.799], [-6.294, 2.18, 1.799], [-1.259, 0.727, 2.313], [-2.518, 2.907, 2.313], [-5.036, -1.454, 2.313], [-6.294, 0.727, 2.313], [-1.259, 5.088, 2.313], [-3.777, 5.088, 2.313], [-3.777, 0.727, 2.313], [-5.036, 2.907, 2.313], [-1.26, 0.723, 3.847], [-2.517, 2.906, 3.857], [-5.036, -1.456, 3.857], [-6.299, 0.727, 3.851], [-1.258, 5.088, 3.856], [-3.776, 5.09, 3.856], [-3.777, 0.727, 3.857], [-5.038, 2.907, 3.852], [-2.514, 5.815, 4.363], [-3.781, 3.635, 4.365], [-6.299, -0.729, 4.36], [-2.513, 1.452, 4.366], [-1.259, 3.636, 4.367], [-5.041, 1.454, 4.363], [-3.778, -0.728, 4.371], [-6.293, 3.631, 4.37], [-2.512, 5.814, 5.898], [-6.297, -0.731, 5.898], [-3.773, 3.634, 5.907], [-2.516, 1.448, 5.901], [-1.257, 3.637, 5.908], [-5.042, 1.452, 5.9], [-3.774, -0.73, 5.911], [-6.29, 3.632, 5.916], [-5.046, -0.004, 6.407], [-3.779, 2.173, 6.404], [-1.255, 2.179, 6.415], [-2.51, -0.008, 6.417], [-2.517, 4.369, 6.417], [0.003, -0.002, 6.424], [-6.296, 2.177, 6.43], [-5.029, 4.362, 6.438], [-3.781, 2.176, 7.933], [-5.046, -0.008, 7.941], [-1.248, 2.179, 7.962], [-2.508, -0.014, 7.957], [-2.512, 4.363, 7.956], [0.002, -0.003, 7.968], [-6.29, 2.176, 7.983], [-5.031, 4.362, 7.998], [-3.785, 0.696, 8.408], [-2.508, 2.915, 8.43], [-1.252, 0.724, 8.466], [-5.03, 2.898, 8.482], [-1.256, 5.085, 8.493], [-5.041, -1.45, 8.492], [-6.289, 0.736, 8.515], [-3.766, 5.081, 8.526], [-3.848, 0.573, 9.785], [-2.465, 2.967, 9.811], [-4.946, 2.86, 9.862], [-1.281, 0.76, 9.87], [-5.076, -1.431, 9.869], [-1.24, 5.098, 9.897], [-3.726, 5.103, 9.93], [-6.3, 0.758, 9.954], [-3.202, 1.773, 10.839], [-6.161, -0.744, 11.178], [-2.564, 5.787, 11.206], [-6.168, 2.376, 11.234], [-6.906, 4.009, 12.117], [-1.809, 1.15, 12.147], [-4.33, 2.645, 12.208], [-5.035, 4.486, 12.865], [-2.347, 3.032, 12.978], [-6.731, 1.328, 13.171], [-3.013, 4.961, 13.232], [-4.258, -0.18, 13.323], [-4.868, 1.632, 13.882], [-2.284, 0.302, 13.939], [-1.086, 5.424, 13.965], [-5.41, 3.674, 14.62], [-2.89, 2.202, 14.661], [-0.399, 0.734, 14.702], [-0.902, 2.663, 15.236], [-4.782, -0.948, 15.249], [-3.44, 4.171, 15.266], [-5.283, 0.972, 15.866], [-2.782, -0.494, 15.913], [-1.514, 4.597, 15.919], [-0.834, -0.039, 16.592], [-5.874, 2.881, 16.52], [-3.351, 1.416, 16.534], [-5.175, -1.751, 17.188], [-3.922, 3.34, 17.188], [-1.407, 1.888, 17.188], [-1.97, 3.808, 17.844], [-5.747, 0.174, 17.784], [-4.5, 5.259, 17.857], [-6.326, 2.088, 18.463], [-3.807, 0.626, 18.458], [-2.552, 5.703, 18.509], [-1.824, 1.063, 19.142], [-6.934, 4.048, 19.128], [-4.402, 2.509, 19.11]]}, "structure_relaxed_in_r2scan": {"lattice_angstrom": [[-1.259, 6.541, 0.0], [-6.294, -2.18, 0.0], [-2.839, -2.084, 36.422]], "species": ["N", "N", "N", "Ti", "Ti", "Ti", "N", "N", "N", "Ti", "Ti", "N", "N", "N", "Ti", "Ti", "Ti", "Ti", "O", "O", "O", "O", "O", "O", "O", "O", "C", "C", "C", "C", "C", "C", "C", "C", "C", "C", "C", "C", "C", "C", "C", "C", "C", "C", "C", "C", "C", "C", "C", "C", "C", "C", "C", "C", "C", "C", "C", "C", "C", "C", "C", "C", "C", "C", "C", "C", "C", "C", "C", "C", "C", "C", "C", "C", "C", "C", "C", "C", "C", "C", "C", "C", "C", "C", "C", "C", "C", "C", "C", "C", "C", "C", "C", "C", "C", "C", "C", "C", "C", "C", "C", "C", "C", "C", "C", "C", "C", "C", "C", "C", "C", "C", "C", "C", "C", "C", "C", "C", "C", "C", "C", "C", "C", "C", "C", "C", "C", "C", "C", "C", "C", "C", "C", "C", "C", "C", "C", "C", "C", "C", "C", "C", "C", "C", "C", "C", "C", "C", "C", "C", "C", "C", "C", "C", "C", "C", "C", "C", "C", "C", "C", "C", "C", "C", "C", "C", "C", "C", "C", "C", "C", "C", "C", "C", "C", "C", "C", "C", "C", "C", "C", "C", "C", "C", "C", "C", "O", "O", "O", "O", "O", "O", "O", "O", "Ti", "Ti", "Ti", "Ti", "N", "N", "N", "Ti", "Ti", "N", "N", "N", "Ti", "Ti", "Ti", "N", "N", "N", "Ti", "Ti", "Ti", "N", "N", "N", "Ti", "Ti", "Ti", "N", "N", "N", "Ti", "Ti", "Ti", "N", "N", "N", "Ti", "Ti", "Ti"], "cartesian_positions_angstrom": [[-3.374, 1.482, -16.775], [-5.91, 2.894, -16.714], [-0.878, -0.02, -16.675], [-1.525, 1.902, -16.003], [-3.938, 3.309, -15.978], [-5.108, -1.613, -15.956], [-4.515, 5.269, -15.38], [-2.052, 3.815, -15.264], [-5.832, 0.126, -15.247], [-6.338, 2.03, -15.037], [-2.661, 5.793, -14.935], [-6.991, 3.931, -14.265], [-4.441, 2.47, -14.198], [-1.906, 1.108, -14.162], [-6.406, -0.925, -13.28], [-2.581, 2.978, -13.293], [-3.697, 0.614, -13.257], [-5.726, 3.359, -12.881], [-5.079, -0.021, -12.006], [-2.501, 4.322, -11.988], [-1.296, 2.131, -11.963], [-2.557, 0.019, -11.938], [-3.858, 2.182, -11.941], [-7.477, 4.294, -11.908], [-6.331, 2.066, -11.879], [-4.942, 4.511, -11.853], [-2.522, 4.353, -10.591], [-5.057, -0.006, -10.572], [-2.533, 0.004, -10.56], [-1.27, 2.173, -10.559], [-7.55, 4.352, -10.526], [-3.784, 2.172, -10.537], [-6.306, 2.161, -10.5], [-5.026, 4.386, -10.485], [-2.524, 2.904, -10.044], [-3.794, 0.722, -10.04], [-1.267, 0.725, -10.035], [-1.267, 5.077, -10.013], [-6.304, 0.713, -10.019], [-5.042, -1.448, -10.009], [-3.768, 5.092, -10.016], [-5.036, 2.905, -10.002], [-3.784, 0.721, -8.49], [-2.521, 2.905, -8.492], [-1.262, 0.728, -8.483], [-3.773, 5.091, -8.482], [-1.266, 5.081, -8.471], [-5.04, -1.446, -8.476], [-6.303, 0.721, -8.479], [-5.035, 2.908, -8.466], [-2.524, 1.454, -7.977], [-3.778, -0.726, -7.964], [-6.298, 3.637, -7.967], [-1.268, 3.626, -7.964], [-3.772, 3.636, -7.967], [-6.298, -0.725, -7.958], [-5.04, 1.448, -7.967], [-2.522, 5.815, -7.964], [-3.775, -0.722, -6.426], [-6.294, 3.64, -6.426], [-2.516, 1.458, -6.43], [-3.779, 3.636, -6.426], [-6.294, -0.726, -6.419], [-5.034, 1.454, -6.422], [-2.514, 5.816, -6.421], [-1.259, 3.637, -6.423], [-5.035, 4.368, -5.91], [-5.034, 0.0, -5.909], [-6.293, 2.187, -5.913], [-3.773, 2.184, -5.911], [-1.257, 2.183, -5.91], [-2.516, 0.004, -5.912], [-2.52, 4.36, -5.911], [-7.552, 4.363, -5.907], [-3.772, 2.179, -4.368], [-5.034, -0.0, -4.37], [-6.292, 2.18, -4.37], [-5.037, 4.36, -4.369], [-2.516, -0.001, -4.369], [-2.517, 4.36, -4.369], [-1.257, 2.18, -4.368], [-6.288, -2.181, -4.367], [-5.032, -1.451, -3.852], [-6.291, 0.728, -3.855], [-3.778, 5.085, -3.855], [-3.775, 0.725, -3.855], [-5.032, 2.906, -3.857], [-1.256, 5.086, -3.854], [-1.255, 0.726, -3.856], [-2.513, 2.906, -3.852], [-5.036, -1.454, -2.313], [-6.294, 0.727, -2.313], [-3.777, 5.088, -2.313], [-3.777, 0.727, -2.313], [-5.036, 2.907, -2.313], [-1.259, 5.088, -2.313], [-1.259, 0.727, -2.313], [-2.518, 2.907, -2.313], [-3.777, -0.727, -1.799], [-5.036, 1.454, -1.799], [-2.518, 5.814, -1.799], [-2.518, 1.454, -1.799], [-3.777, 3.634, -1.799], [-6.294, 3.634, -1.799], [-6.294, -0.727, -1.799], [-1.259, 3.634, -1.799], [-3.777, -0.727, -0.257], [-5.036, 1.454, -0.257], [-2.518, 5.814, -0.257], [-2.518, 1.454, -0.257], [-3.777, 3.634, -0.257], [-6.294, 3.634, -0.257], [-6.294, -0.727, -0.257], [-1.259, 3.634, -0.257], [-2.518, 0.0, 0.257], [-3.777, 2.18, 0.257], [-6.294, -2.18, 0.257], [-1.259, 2.18, 0.257], [-2.518, 4.361, 0.257], [-5.036, 4.361, 0.257], [-5.036, 0.0, 0.257], [-6.294, 2.18, 0.257], [-2.518, 0.0, 1.799], [-3.777, 2.18, 1.799], [-6.294, -2.18, 1.799], [-1.259, 2.18, 1.799], [-2.518, 4.361, 1.799], [-5.036, 4.361, 1.799], [-5.036, 0.0, 1.799], [-6.294, 2.18, 1.799], [-1.259, 0.727, 2.313], [-2.518, 2.907, 2.313], [-5.036, -1.454, 2.313], [-6.294, 0.727, 2.313], [-1.259, 5.088, 2.313], [-3.777, 5.088, 2.313], [-3.777, 0.727, 2.313], [-5.036, 2.907, 2.313], [-1.264, 0.726, 3.854], [-2.52, 2.907, 3.857], [-5.037, -1.457, 3.854], [-6.296, 0.73, 3.853], [-1.258, 5.089, 3.858], [-3.779, 5.088, 3.852], [-3.784, 0.729, 3.856], [-5.034, 2.909, 3.856], [-2.52, 5.813, 4.37], [-3.776, 3.639, 4.373], [-6.296, -0.727, 4.358], [-2.522, 1.452, 4.37], [-1.26, 3.634, 4.37], [-5.041, 1.457, 4.37], [-3.779, -0.727, 4.366], [-6.29, 3.634, 4.377], [-2.523, 5.817, 5.909], [-6.296, -0.731, 5.896], [-3.778, 3.64, 5.917], [-2.518, 1.454, 5.912], [-1.26, 3.636, 5.914], [-5.042, 1.459, 5.908], [-3.782, -0.724, 5.911], [-6.293, 3.64, 5.925], [-5.052, 0.003, 6.413], [-3.778, 2.182, 6.417], [-1.25, 2.18, 6.419], [-2.518, -0.003, 6.425], [-2.518, 4.371, 6.425], [-0.005, -0.001, 6.424], [-6.298, 2.184, 6.434], [-5.032, 4.368, 6.442], [-3.773, 2.178, 7.945], [-5.046, -0.0, 7.946], [-1.246, 2.186, 7.962], [-2.51, -0.006, 7.963], [-2.514, 4.372, 7.968], [-0.004, 0.004, 7.968], [-6.295, 2.184, 7.987], [-5.029, 4.365, 8.002], [-3.784, 0.698, 8.428], [-2.502, 2.922, 8.441], [-1.257, 0.736, 8.475], [-5.024, 2.899, 8.485], [-1.255, 5.096, 8.503], [-5.043, -1.448, 8.493], [-6.291, 0.741, 8.512], [-3.767, 5.093, 8.54], [-3.851, 0.559, 9.795], [-2.446, 2.994, 9.817], [-4.924, 2.865, 9.863], [-1.302, 0.783, 9.876], [-5.082, -1.452, 9.869], [-1.224, 5.128, 9.906], [-3.726, 5.095, 9.936], [-6.306, 0.763, 9.945], [-3.205, 1.791, 10.827], [-6.144, -0.747, 11.187], [-2.581, 5.812, 11.228], [-6.149, 2.371, 11.236], [-6.913, 4.0, 12.102], [-1.806, 1.146, 12.141], [-4.344, 2.624, 12.205], [-5.053, 4.489, 12.878], [-2.379, 3.016, 12.978], [-6.767, 1.346, 13.19], [-3.036, 4.95, 13.205], [-4.264, -0.185, 13.328], [-4.897, 1.588, 13.898], [-2.279, 0.294, 13.924], [-1.115, 5.451, 13.947], [-5.42, 3.672, 14.618], [-2.905, 2.212, 14.657], [-0.414, 0.722, 14.719], [-0.909, 2.634, 15.238], [-4.796, -0.963, 15.256], [-3.451, 4.192, 15.249], [-5.294, 0.968, 15.863], [-2.797, -0.5, 15.914], [-1.532, 4.581, 15.916], [-0.85, -0.066, 16.638], [-5.888, 2.886, 16.469], [-3.351, 1.414, 16.48], [-5.198, -1.759, 17.184], [-3.939, 3.329, 17.183], [-1.415, 1.872, 17.183], [-1.986, 3.777, 17.887], [-5.749, 0.171, 17.728], [-4.53, 5.237, 17.896], [-6.346, 2.073, 18.452], [-3.819, 0.618, 18.449], [-2.572, 5.682, 18.503], [-1.822, 1.052, 19.127], [-6.945, 4.035, 19.111], [-4.442, 2.474, 19.116]]}}, {"contact_face": "(311)", "contact_strains_percent": [1.5, -2.9], "area_angstrom2": 43.9, "formula": "C160N27O16Ti30", "electron_barrier_eV": 3.6, "hole_barrier_eV": 1.7, "interface_energy_J_per_m2": -3.84, "k_mesh": [6, 4, 1], "largest_force_eV_per_angstrom": 0.323, "relaxation_settled": true, "thickest_mixed_layer_angstrom": 0.0, "contact_atoms": 57, "contact_atoms_over_3.6_angstrom_from_the_semiconductors": 49, "structure_from_the_learned_potential": {"lattice_angstrom": [[-5.035, 0.0, 0.0], [2.518, -8.722, 0.0], [1.771, -3.751, 36.479]], "species": ["N", "N", "N", "Ti", "Ti", "Ti", "N", "N", "N", "Ti", "Ti", "N", "N", "N", "Ti", "Ti", "Ti", "Ti", "O", "O", "O", "O", "O", "O", "O", "O", "C", "C", "C", "C", "C", "C", "C", "C", "C", "C", "C", "C", "C", "C", "C", "C", "C", "C", "C", "C", "C", "C", "C", "C", "C", "C", "C", "C", "C", "C", "C", "C", "C", "C", "C", "C", "C", "C", "C", "C", "C", "C", "C", "C", "C", "C", "C", "C", "C", "C", "C", "C", "C", "C", "C", "C", "C", "C", "C", "C", "C", "C", "C", "C", "C", "C", "C", "C", "C", "C", "C", "C", "C", "C", "C", "C", "C", "C", "C", "C", "C", "C", "C", "C", "C", "C", "C", "C", "C", "C", "C", "C", "C", "C", "C", "C", "C", "C", "C", "C", "C", "C", "C", "C", "C", "C", "C", "C", "C", "C", "C", "C", "C", "C", "C", "C", "C", "C", "C", "C", "C", "C", "C", "C", "C", "C", "C", "C", "C", "C", "C", "C", "C", "C", "C", "C", "C", "C", "C", "C", "C", "C", "C", "C", "C", "C", "C", "C", "C", "C", "C", "C", "C", "C", "C", "C", "C", "C", "C", "C", "O", "O", "O", "O", "O", "O", "O", "O", "Ti", "Ti", "Ti", "Ti", "N", "N", "N", "Ti", "Ti", "N", "N", "N", "Ti", "Ti", "Ti", "N", "N", "N", "Ti", "Ti", "Ti", "N", "N", "N", "Ti", "Ti", "Ti", "N", "N", "N", "Ti", "Ti", "Ti", "N", "N", "N", "Ti", "Ti", "Ti"], "cartesian_positions_angstrom": [[0.843, -3.087, -16.743], [1.621, -5.981, -16.732], [-0.053, -0.218, -16.703], [-1.713, -7.072, -16.08], [-3.399, -1.28, -16.015], [-2.52, -4.102, -15.937], [-0.926, -5.276, -15.467], [-0.073, -8.111, -15.364], [-1.708, -2.331, -15.236], [0.726, -6.234, -15.027], [-0.873, -0.446, -14.928], [-2.662, -7.347, -14.259], [-3.513, -4.416, -14.208], [-4.212, -1.421, -14.165], [-2.646, -2.731, -13.321], [-0.028, -3.119, -13.244], [-1.307, -8.435, -13.125], [-2.565, -5.776, -13.005], [-1.282, -2.189, -11.995], [-1.22, -6.578, -11.969], [0.023, -8.724, -11.939], [1.272, -6.516, -11.913], [-0.021, -4.37, -11.918], [-3.839, -2.196, -11.896], [2.498, -8.738, -11.888], [-2.508, -4.288, -11.882], [-1.271, -2.184, -10.571], [0.009, -8.724, -10.545], [-1.245, -6.552, -10.545], [-0.002, -4.368, -10.536], [1.266, -6.537, -10.523], [-3.789, -2.193, -10.518], [-2.516, -8.728, -10.513], [-2.515, -4.342, -10.499], [-2.521, -1.458, -10.031], [-2.507, -5.811, -10.014], [-1.252, -8.0, -10.018], [-0.01, -1.466, -10.014], [0.003, -5.818, -10.018], [1.263, -7.996, -10.01], [-1.256, -3.63, -10.01], [-3.782, -3.635, -9.986], [-2.521, -1.457, -8.483], [-1.251, -7.995, -8.48], [-2.51, -5.815, -8.477], [-0.005, -1.463, -8.475], [0.001, -5.817, -8.479], [1.261, -7.996, -8.475], [-1.259, -3.629, -8.474], [-3.782, -3.635, -8.461], [-3.781, -0.728, -7.969], [-1.26, -0.732, -7.964], [1.26, -5.092, -7.96], [-2.512, -7.268, -7.966], [-1.254, -5.087, -7.964], [0.003, -7.269, -7.96], [-0.007, -2.91, -7.955], [-2.519, -2.905, -7.962], [-3.774, -0.729, -6.424], [-1.263, -0.727, -6.423], [1.263, -5.091, -6.42], [-2.515, -7.269, -6.423], [-1.257, -5.09, -6.422], [-0.0, -2.908, -6.42], [0.003, -7.267, -6.419], [-2.52, -2.902, -6.422], [-2.519, 0.001, -5.906], [-2.517, -8.725, -5.913], [0.001, -4.364, -5.91], [-2.515, -4.358, -5.91], [1.262, -6.542, -5.905], [-3.78, -2.18, -5.904], [-1.257, -6.543, -5.903], [-1.259, -2.182, -5.91], [0.001, -8.721, -4.367], [-2.519, -8.721, -4.37], [0.001, -4.362, -4.368], [-2.517, -4.36, -4.369], [1.259, -6.542, -4.366], [-3.777, -2.178, -4.364], [-1.254, -2.18, -4.37], [-1.258, -6.543, -4.364], [0.001, -1.452, -3.855], [1.261, -7.994, -3.855], [0.001, -5.817, -3.855], [-2.514, -1.457, -3.857], [-1.259, -7.997, -3.856], [-2.517, -5.816, -3.857], [-3.776, -3.633, -3.856], [-1.258, -3.633, -3.857], [0.0, -1.454, -2.313], [1.259, -7.995, -2.313], [0.0, -5.814, -2.313], [-2.518, -1.454, -2.313], [-1.259, -7.995, -2.313], [-2.518, -5.814, -2.313], [-3.777, -3.634, -2.313], [-1.259, -3.634, -2.313], [-3.777, -0.727, -1.799], [-2.518, -7.268, -1.799], [1.259, -5.088, -1.799], [-1.259, -0.727, -1.799], [0.0, -7.268, -1.799], [-1.259, -5.088, -1.799], [-2.518, -2.907, -1.799], [0.0, -2.907, -1.799], [-3.777, -0.727, -0.257], [-2.518, -7.268, -0.257], [1.259, -5.088, -0.257], [-1.259, -0.727, -0.257], [0.0, -7.268, -0.257], [-1.259, -5.088, -0.257], [-2.518, -2.907, -0.257], [0.0, -2.907, -0.257], [-2.518, 0.0, 0.257], [-1.259, -6.541, 0.257], [-2.518, -4.361, 0.257], [0.0, 0.0, 0.257], [1.259, -6.541, 0.257], [0.0, -4.361, 0.257], [-1.259, -2.18, 0.257], [-3.777, -2.18, 0.257], [-2.518, 0.0, 1.799], [-1.259, -6.541, 1.799], [-2.518, -4.361, 1.799], [0.0, 0.0, 1.799], [1.259, -6.541, 1.799], [0.0, -4.361, 1.799], [-1.259, -2.18, 1.799], [-3.777, -2.18, 1.799], [1.259, -7.995, 2.313], [0.0, -5.814, 2.313], [-1.259, -3.634, 2.313], [-1.259, -7.995, 2.313], [-2.518, -5.814, 2.313], [-3.777, -3.634, 2.313], [0.0, -1.454, 2.313], [-2.518, -1.454, 2.313], [1.261, -7.996, 3.857], [0.003, -5.814, 3.855], [-1.256, -3.635, 3.858], [-1.261, -7.999, 3.854], [-2.518, -5.81, 3.856], [-3.777, -3.632, 3.855], [0.0, -1.454, 3.862], [-2.516, -1.454, 3.861], [-1.256, -5.09, 4.368], [-3.773, -0.728, 4.368], [0.0, -2.909, 4.374], [1.256, -5.082, 4.369], [-2.516, -2.909, 4.374], [-1.26, -0.725, 4.371], [-0.002, -7.273, 4.365], [-2.517, -7.267, 4.364], [-1.261, -5.089, 5.907], [-2.519, -2.907, 5.911], [0.003, -7.27, 5.903], [-0.001, -2.906, 5.914], [1.261, -5.087, 5.908], [-2.514, -7.268, 5.898], [-3.773, -0.727, 5.907], [-1.258, -0.726, 5.915], [1.264, -6.543, 6.412], [-1.26, -6.548, 6.411], [-1.262, -2.18, 6.426], [-0.005, -4.364, 6.421], [-2.515, -4.359, 6.422], [-2.508, -8.718, 6.419], [-3.774, -2.178, 6.424], [-0.001, -8.719, 6.426], [1.265, -6.544, 7.945], [-1.261, -6.547, 7.952], [-0.002, -4.367, 7.968], [-1.267, -2.176, 7.97], [-3.777, -2.18, 7.966], [-2.52, -4.357, 7.969], [-2.51, -8.718, 7.962], [0.003, -8.713, 7.98], [-0.004, -5.839, 8.447], [-0.002, -1.45, 8.465], [1.277, -7.988, 8.471], [-3.781, -3.641, 8.482], [-1.27, -3.627, 8.494], [-2.514, -5.81, 8.482], [-2.524, -1.443, 8.496], [-1.252, -7.993, 8.519], [0.001, -5.892, 9.83], [0.019, -1.451, 9.837], [1.327, -7.976, 9.846], [-3.782, -3.666, 9.869], [-2.491, -5.807, 9.863], [-2.533, -1.449, 9.887], [-1.288, -3.599, 9.917], [-1.226, -7.982, 9.94], [0.049, -4.404, 10.957], [-1.208, -1.744, 11.076], [-2.48, -7.055, 11.192], [0.137, -7.446, 11.271], [-0.812, -0.032, 12.111], [1.009, -5.762, 12.158], [0.159, -2.828, 12.204], [-4.151, -1.01, 12.868], [-3.23, -3.946, 12.966], [-0.799, -7.844, 13.182], [-2.429, -2.063, 13.305], [-1.576, -4.9, 13.407], [0.014, -6.071, 13.885], [-1.627, -0.174, 13.958], [-0.789, -3.102, 14.022], [0.066, -1.236, 14.645], [0.911, -4.195, 14.673], [1.689, -7.088, 14.687], [-2.457, -5.306, 15.284], [-1.645, -8.092, 15.208], [-3.275, -2.301, 15.311], [-2.47, -0.461, 15.92], [-1.627, -3.394, 15.955], [-0.775, -6.301, 15.894], [0.876, -7.363, 16.584], [-0.778, -1.522, 16.552], [0.058, -4.459, 16.571], [-4.143, -2.603, 17.211], [-3.308, -5.527, 17.232], [-2.461, -8.4, 17.19], [-3.312, -0.745, 17.854], [-2.476, -3.682, 17.871], [-1.613, -6.565, 17.838], [-0.783, -4.745, 18.502], [0.04, -7.626, 18.529], [-1.623, -1.811, 18.467], [0.021, -2.906, 19.111], [0.906, -5.835, 19.215], [1.721, -8.618, 19.14]]}, "structure_relaxed_in_r2scan": {"lattice_angstrom": [[-5.035, 0.0, 0.0], [2.518, -8.722, 0.0], [1.759, -3.783, 36.402]], "species": ["N", "N", "N", "Ti", "Ti", "Ti", "N", "N", "N", "Ti", "Ti", "N", "N", "N", "Ti", "Ti", "Ti", "Ti", "O", "O", "O", "O", "O", "O", "O", "O", "C", "C", "C", "C", "C", "C", "C", "C", "C", "C", "C", "C", "C", "C", "C", "C", "C", "C", "C", "C", "C", "C", "C", "C", "C", "C", "C", "C", "C", "C", "C", "C", "C", "C", "C", "C", "C", "C", "C", "C", "C", "C", "C", "C", "C", "C", "C", "C", "C", "C", "C", "C", "C", "C", "C", "C", "C", "C", "C", "C", "C", "C", "C", "C", "C", "C", "C", "C", "C", "C", "C", "C", "C", "C", "C", "C", "C", "C", "C", "C", "C", "C", "C", "C", "C", "C", "C", "C", "C", "C", "C", "C", "C", "C", "C", "C", "C", "C", "C", "C", "C", "C", "C", "C", "C", "C", "C", "C", "C", "C", "C", "C", "C", "C", "C", "C", "C", "C", "C", "C", "C", "C", "C", "C", "C", "C", "C", "C", "C", "C", "C", "C", "C", "C", "C", "C", "C", "C", "C", "C", "C", "C", "C", "C", "C", "C", "C", "C", "C", "C", "C", "C", "C", "C", "C", "C", "C", "C", "C", "C", "O", "O", "O", "O", "O", "O", "O", "O", "Ti", "Ti", "Ti", "Ti", "N", "N", "N", "Ti", "Ti", "N", "N", "N", "Ti", "Ti", "Ti", "N", "N", "N", "Ti", "Ti", "Ti", "N", "N", "N", "Ti", "Ti", "Ti", "N", "N", "N", "Ti", "Ti", "Ti", "N", "N", "N", "Ti", "Ti", "Ti"], "cartesian_positions_angstrom": [[0.84, -3.055, -16.731], [1.609, -5.964, -16.694], [-0.075, -0.177, -16.669], [-1.712, -7.053, -16.025], [-3.425, -1.245, -15.958], [-2.517, -4.05, -15.941], [-0.935, -5.245, -15.427], [-0.086, -8.078, -15.313], [-1.711, -2.298, -15.212], [0.727, -6.183, -14.991], [-0.906, -0.427, -14.904], [-2.685, -7.328, -14.237], [-3.518, -4.38, -14.19], [-4.239, -1.411, -14.154], [-2.669, -2.728, -13.31], [-0.059, -3.141, -13.268], [-1.313, -8.397, -13.142], [-2.56, -5.768, -13.019], [-1.294, -2.187, -11.996], [-1.219, -6.589, -11.971], [0.01, -8.737, -11.949], [1.273, -6.517, -11.924], [-0.023, -4.379, -11.923], [-3.86, -2.205, -11.898], [2.486, -8.742, -11.903], [-2.518, -4.29, -11.887], [-1.271, -2.178, -10.572], [0.011, -8.724, -10.56], [-1.242, -6.553, -10.553], [-0.005, -4.359, -10.544], [1.266, -6.533, -10.542], [-3.794, -2.199, -10.526], [-2.519, -8.729, -10.533], [-2.513, -4.339, -10.505], [-2.524, -1.457, -10.042], [-2.509, -5.813, -10.025], [-1.254, -8.002, -10.032], [-0.009, -1.462, -10.024], [0.003, -5.813, -10.033], [1.262, -7.995, -10.026], [-1.257, -3.623, -10.019], [-3.782, -3.638, -9.995], [-2.52, -1.449, -8.488], [-1.255, -7.992, -8.49], [-2.512, -5.818, -8.48], [-0.006, -1.456, -8.481], [0.0, -5.815, -8.485], [1.256, -7.995, -8.483], [-1.253, -3.63, -8.479], [-3.778, -3.634, -8.464], [-3.78, -0.722, -7.97], [-1.26, -0.727, -7.967], [1.26, -5.09, -7.967], [-2.516, -7.272, -7.964], [-1.257, -5.088, -7.968], [0.0, -7.267, -7.967], [-0.002, -2.905, -7.956], [-2.512, -2.903, -7.968], [-3.776, -0.734, -6.424], [-1.262, -0.727, -6.425], [1.26, -5.085, -6.425], [-2.517, -7.266, -6.421], [-1.262, -5.088, -6.426], [-0.0, -2.913, -6.418], [0.0, -7.265, -6.425], [-2.518, -2.908, -6.427], [-2.519, 0.002, -5.915], [-2.518, -8.724, -5.916], [-0.003, -4.367, -5.907], [-2.517, -4.36, -5.905], [1.258, -6.537, -5.911], [-3.777, -2.186, -5.907], [-1.257, -6.54, -5.906], [-1.259, -2.182, -5.915], [-0.001, -8.725, -4.372], [-2.52, -8.726, -4.374], [-0.002, -4.362, -4.367], [-2.518, -4.363, -4.362], [1.255, -6.548, -4.37], [-3.78, -2.182, -4.366], [-1.26, -2.178, -4.375], [-1.261, -6.547, -4.364], [-0.004, -1.455, -3.853], [1.258, -8.0, -3.854], [-0.002, -5.816, -3.855], [-2.519, -1.455, -3.854], [-1.261, -8.002, -3.854], [-2.523, -5.82, -3.854], [-3.779, -3.636, -3.853], [-1.259, -3.63, -3.855], [0.0, -1.454, -2.313], [1.259, -7.995, -2.313], [0.0, -5.814, -2.313], [-2.518, -1.454, -2.313], [-1.259, -7.995, -2.313], [-2.518, -5.814, -2.313], [-3.777, -3.634, -2.313], [-1.259, -3.634, -2.313], [-3.777, -0.727, -1.799], [-2.518, -7.268, -1.799], [1.259, -5.088, -1.799], [-1.259, -0.727, -1.799], [0.0, -7.268, -1.799], [-1.259, -5.088, -1.799], [-2.518, -2.907, -1.799], [0.0, -2.907, -1.799], [-3.777, -0.727, -0.257], [-2.518, -7.268, -0.257], [1.259, -5.088, -0.257], [-1.259, -0.727, -0.257], [0.0, -7.268, -0.257], [-1.259, -5.088, -0.257], [-2.518, -2.907, -0.257], [0.0, -2.907, -0.257], [-2.518, 0.0, 0.257], [-1.259, -6.541, 0.257], [-2.518, -4.361, 0.257], [0.0, 0.0, 0.257], [1.259, -6.541, 0.257], [0.0, -4.361, 0.257], [-1.259, -2.18, 0.257], [-3.777, -2.18, 0.257], [-2.518, 0.0, 1.799], [-1.259, -6.541, 1.799], [-2.518, -4.361, 1.799], [0.0, 0.0, 1.799], [1.259, -6.541, 1.799], [0.0, -4.361, 1.799], [-1.259, -2.18, 1.799], [-3.777, -2.18, 1.799], [1.259, -7.995, 2.313], [0.0, -5.814, 2.313], [-1.259, -3.634, 2.313], [-1.259, -7.995, 2.313], [-2.518, -5.814, 2.313], [-3.777, -3.634, 2.313], [0.0, -1.454, 2.313], [-2.518, -1.454, 2.313], [1.262, -7.992, 3.853], [0.002, -5.814, 3.855], [-1.256, -3.634, 3.857], [-1.256, -7.993, 3.851], [-2.517, -5.814, 3.854], [-3.777, -3.633, 3.854], [0.002, -1.452, 3.854], [-2.516, -1.453, 3.856], [-1.258, -5.089, 4.372], [-3.775, -0.725, 4.367], [0.002, -2.902, 4.371], [1.26, -5.086, 4.37], [-2.518, -2.907, 4.372], [-1.255, -0.724, 4.369], [0.001, -7.268, 4.368], [-2.513, -7.267, 4.365], [-1.261, -5.087, 5.914], [-2.518, -2.904, 5.916], [0.002, -7.27, 5.91], [-0.001, -2.904, 5.914], [1.26, -5.084, 5.912], [-2.514, -7.269, 5.902], [-3.773, -0.728, 5.91], [-1.255, -0.728, 5.916], [1.266, -6.539, 6.414], [-1.261, -6.547, 6.42], [-1.26, -2.18, 6.432], [-0.005, -4.358, 6.426], [-2.517, -4.358, 6.432], [-2.508, -8.717, 6.427], [-3.776, -2.18, 6.433], [0.002, -8.721, 6.436], [1.264, -6.541, 7.944], [-1.263, -6.55, 7.96], [-0.012, -4.364, 7.969], [-1.267, -2.177, 7.974], [-3.778, -2.181, 7.978], [-2.522, -4.364, 7.978], [-2.507, -8.717, 7.968], [0.001, -8.716, 7.99], [-0.006, -5.838, 8.451], [-0.003, -1.451, 8.476], [1.277, -7.983, 8.472], [-3.785, -3.644, 8.49], [-1.277, -3.623, 8.502], [-2.513, -5.816, 8.494], [-2.525, -1.451, 8.506], [-1.251, -7.993, 8.516], [-0.005, -5.886, 9.834], [0.031, -1.436, 9.846], [1.342, -7.972, 9.844], [-3.788, -3.658, 9.873], [-2.494, -5.794, 9.872], [-2.53, -1.448, 9.895], [-1.306, -3.59, 9.92], [-1.225, -7.984, 9.939], [0.042, -4.406, 10.965], [-1.204, -1.778, 11.087], [-2.46, -7.034, 11.215], [0.149, -7.447, 11.255], [-0.796, -0.044, 12.1], [0.999, -5.794, 12.136], [0.166, -2.847, 12.183], [-4.13, -1.026, 12.852], [-3.246, -3.992, 12.939], [-0.807, -7.878, 13.16], [-2.432, -2.098, 13.261], [-1.583, -4.93, 13.375], [-0.001, -6.126, 13.887], [-1.611, -0.209, 13.904], [-0.806, -3.122, 13.972], [0.074, -1.276, 14.617], [0.908, -4.211, 14.641], [1.678, -7.12, 14.678], [-2.465, -5.356, 15.238], [-1.666, -8.127, 15.174], [-3.259, -2.323, 15.297], [-2.473, -0.482, 15.899], [-1.639, -3.416, 15.919], [-0.786, -6.319, 15.864], [0.846, -7.386, 16.567], [-0.75, -1.539, 16.525], [0.066, -4.447, 16.498], [-4.156, -2.618, 17.175], [-3.316, -5.549, 17.178], [-2.478, -8.409, 17.17], [-3.343, -0.789, 17.851], [-2.527, -3.698, 17.824], [-1.604, -6.571, 17.782], [-0.804, -4.754, 18.45], [0.027, -7.638, 18.485], [-1.638, -1.821, 18.43], [-0.018, -2.912, 19.052], [0.908, -5.831, 19.175], [1.706, -8.602, 19.111]]}}, {"contact_face": "(311)", "contact_strains_percent": [1.5, -2.9], "area_angstrom2": 43.9, "formula": "C144N27O16Ti30", "electron_barrier_eV": 3.56, "hole_barrier_eV": 1.74, "interface_energy_J_per_m2": -3.89, "k_mesh": [6, 4, 1], "largest_force_eV_per_angstrom": 0.205, "relaxation_settled": true, "thickest_mixed_layer_angstrom": 0.0, "contact_atoms": 57, "contact_atoms_over_3.6_angstrom_from_the_semiconductors": 49, "structure_from_the_learned_potential": {"lattice_angstrom": [[-5.035, 0.0, 0.0], [2.518, -8.722, 0.0], [2.019, 0.12, 34.41]], "species": ["N", "N", "N", "Ti", "Ti", "Ti", "N", "N", "N", "Ti", "Ti", "N", "N", "N", "Ti", "Ti", "Ti", "Ti", "O", "O", "O", "O", "O", "O", "O", "O", "C", "C", "C", "C", "C", "C", "C", "C", "C", "C", "C", "C", "C", "C", "C", "C", "C", "C", "C", "C", "C", "C", "C", "C", "C", "C", "C", "C", "C", "C", "C", "C", "C", "C", "C", "C", "C", "C", "C", "C", "C", "C", "C", "C", "C", "C", "C", "C", "C", "C", "C", "C", "C", "C", "C", "C", "C", "C", "C", "C", "C", "C", "C", "C", "C", "C", "C", "C", "C", "C", "C", "C", "C", "C", "C", "C", "C", "C", "C", "C", "C", "C", "C", "C", "C", "C", "C", "C", "C", "C", "C", "C", "C", "C", "C", "C", "C", "C", "C", "C", "C", "C", "C", "C", "C", "C", "C", "C", "C", "C", "C", "C", "C", "C", "C", "C", "C", "C", "C", "C", "C", "C", "C", "C", "C", "C", "C", "C", "C", "C", "C", "C", "C", "C", "C", "C", "C", "C", "C", "C", "C", "C", "C", "C", "O", "O", "O", "O", "O", "O", "O", "O", "Ti", "Ti", "Ti", "Ti", "N", "N", "N", "Ti", "Ti", "N", "N", "N", "Ti", "Ti", "Ti", "N", "N", "N", "Ti", "Ti", "Ti", "N", "N", "N", "Ti", "Ti", "Ti", "N", "N", "N", "Ti", "Ti", "Ti", "N", "N", "N", "Ti", "Ti", "Ti"], "cartesian_positions_angstrom": [[-0.843, -7.094, -14.687], [-1.622, -4.2, -14.674], [-2.466, -1.24, -14.644], [-3.324, -3.107, -14.02], [-4.159, -0.181, -13.954], [-2.519, -6.077, -13.882], [0.924, -4.906, -13.413], [0.073, -2.07, -13.306], [1.705, -7.848, -13.174], [-0.728, -3.955, -12.968], [-1.646, -1.016, -12.868], [-2.376, -2.833, -12.205], [-1.523, -5.766, -12.156], [-3.342, -0.039, -12.106], [-2.386, -7.456, -11.27], [0.029, -7.061, -11.191], [-3.735, -1.752, -11.07], [-2.473, -4.403, -10.946], [1.285, -7.988, -9.938], [-3.817, -3.603, -9.907], [-0.023, -1.443, -9.877], [0.014, -5.806, -9.867], [-1.278, -3.666, -9.854], [-1.196, -7.978, -9.837], [-2.504, -1.445, -9.832], [-2.526, -5.89, -9.827], [1.268, -7.994, -8.511], [-3.789, -3.622, -8.484], [-0.0, -5.812, -8.483], [-0.011, -1.446, -8.483], [-1.266, -3.646, -8.463], [-1.248, -7.98, -8.459], [-2.518, -1.45, -8.454], [-2.522, -5.834, -8.444], [-1.262, -0.723, -7.966], [-0.011, -2.906, -7.965], [0.011, -7.263, -7.96], [1.255, -5.086, -7.965], [-2.523, -2.908, -7.954], [-1.262, -5.096, -7.944], [-2.518, -7.272, -7.941], [-3.78, -0.723, -7.952], [0.01, -7.266, -6.42], [-2.521, -2.909, -6.417], [1.255, -5.086, -6.425], [-0.002, -2.91, -6.423], [-1.26, -0.72, -6.426], [-2.521, -7.275, -6.407], [-1.259, -5.091, -6.412], [-3.778, -0.728, -6.416], [-1.258, -2.177, -5.911], [-3.78, -2.183, -5.899], [0.001, -4.363, -5.9], [-1.256, -6.546, -5.9], [1.26, -6.539, -5.898], [-2.523, -4.363, -5.904], [-2.516, 0.003, -5.906], [-2.52, -8.726, -5.896], [-3.777, -2.182, -4.361], [-1.26, -2.178, -4.37], [-0.002, -4.364, -4.362], [-1.261, -6.538, -4.362], [1.262, -6.543, -4.362], [-2.518, -4.358, -4.367], [0.001, -8.723, -4.37], [2.521, -8.724, -4.362], [-0.001, -1.453, -3.848], [1.26, -7.999, -3.851], [0.003, -5.818, -3.849], [-2.518, -1.453, -3.848], [-1.256, -7.995, -3.851], [-2.52, -5.809, -3.848], [-3.778, -3.636, -3.848], [-1.26, -3.631, -3.85], [0.0, -1.454, -2.313], [1.259, -7.995, -2.313], [0.0, -5.814, -2.313], [-2.518, -1.454, -2.313], [-1.259, -7.995, -2.313], [-2.518, -5.814, -2.313], [-3.777, -3.634, -2.313], [-1.259, -3.634, -2.313], [-3.777, -0.727, -1.799], [-2.518, -7.268, -1.799], [1.259, -5.088, -1.799], [-1.259, -0.727, -1.799], [0.0, -7.268, -1.799], [-1.259, -5.088, -1.799], [-2.518, -2.907, -1.799], [0.0, -2.907, -1.799], [-3.777, -0.727, -0.257], [-2.518, -7.268, -0.257], [1.259, -5.088, -0.257], [-1.259, -0.727, -0.257], [0.0, -7.268, -0.257], [-1.259, -5.088, -0.257], [-2.518, -2.907, -0.257], [0.0, -2.907, -0.257], [-2.518, 0.0, 0.257], [-1.259, -6.541, 0.257], [-2.518, -4.361, 0.257], [0.0, 0.0, 0.257], [1.259, -6.541, 0.257], [0.0, -4.361, 0.257], [-1.259, -2.18, 0.257], [-3.777, -2.18, 0.257], [-2.518, 0.0, 1.799], [-1.259, -6.541, 1.799], [-2.518, -4.361, 1.799], [0.0, 0.0, 1.799], [1.259, -6.541, 1.799], [0.0, -4.361, 1.799], [-1.259, -2.18, 1.799], [-3.777, -2.18, 1.799], [1.259, -7.995, 2.313], [0.0, -5.814, 2.313], [-1.259, -3.634, 2.313], [-1.259, -7.995, 2.313], [-2.518, -5.814, 2.313], [-3.777, -3.634, 2.313], [0.0, -1.454, 2.313], [-2.518, -1.454, 2.313], [1.258, -7.995, 3.851], [-0.001, -5.811, 3.846], [-1.258, -3.636, 3.85], [-1.26, -7.997, 3.849], [-2.517, -5.818, 3.849], [-3.776, -3.636, 3.851], [0.002, -1.459, 3.85], [-2.518, -1.456, 3.852], [-3.778, -0.727, 4.363], [-1.256, -0.73, 4.362], [-2.516, -2.911, 4.363], [0.001, -2.913, 4.367], [-0.003, -7.265, 4.355], [-2.517, -7.269, 4.362], [1.259, -5.09, 4.362], [-1.26, -5.088, 4.359], [-3.772, -0.726, 5.899], [-1.259, -0.727, 5.9], [-1.261, -5.095, 5.894], [-2.516, -2.903, 5.9], [1.259, -5.096, 5.902], [0.0, -7.272, 5.892], [-2.518, -7.272, 5.898], [0.001, -2.914, 5.907], [-2.515, -4.361, 6.405], [-5.035, -0.0, 6.412], [-1.256, -2.182, 6.413], [-1.257, -6.542, 6.409], [1.252, -6.549, 6.416], [0.003, -8.725, 6.421], [-0.002, -4.374, 6.416], [-3.775, -2.179, 6.412], [2.518, -8.722, 7.945], [-2.514, -4.367, 7.939], [-1.26, -6.538, 7.944], [1.248, -6.548, 7.957], [-1.25, -2.188, 7.953], [0.006, -8.73, 7.961], [-3.77, -2.188, 7.95], [0.001, -4.37, 7.96], [-1.254, -7.978, 8.434], [-2.531, -5.828, 8.45], [-3.776, -3.646, 8.448], [0.006, -1.452, 8.457], [-2.503, -1.472, 8.476], [-1.25, -3.645, 8.475], [1.257, -7.998, 8.48], [-0.008, -5.818, 8.505], [-1.249, -7.924, 9.818], [-2.581, -5.84, 9.83], [-3.792, -3.654, 9.824], [0.026, -1.431, 9.848], [1.241, -8.009, 9.866], [-1.237, -3.651, 9.868], [-2.476, -1.493, 9.9], [-0.028, -5.827, 9.934], [-3.817, -0.684, 10.94], [-2.559, -3.335, 11.06], [1.225, -6.756, 11.194], [-1.392, -6.356, 11.26], [-2.955, -5.056, 12.098], [-2.257, -8.044, 12.145], [-3.924, -2.258, 12.195], [0.387, -4.077, 12.855], [-0.53, -1.14, 12.956], [-0.45, -5.962, 13.17], [-1.335, -3.021, 13.295], [-2.188, -0.185, 13.398], [-1.265, -7.733, 13.875], [-2.14, -4.911, 13.948], [-2.974, -1.98, 14.009], [-3.832, -3.85, 14.633], [-4.675, -0.892, 14.663], [-2.937, -6.718, 14.676], [1.206, -8.503, 15.274], [0.393, -5.716, 15.197], [-0.493, -2.785, 15.301], [-1.296, -4.626, 15.909], [-2.137, -1.692, 15.944], [-0.473, -7.508, 15.883], [-2.126, -6.447, 16.573], [-2.99, -3.564, 16.54], [-3.824, -0.626, 16.558], [0.379, -2.485, 17.2], [2.062, -8.282, 17.222], [1.213, -5.409, 17.178], [-0.455, -4.342, 17.841], [-1.29, -1.404, 17.862], [0.362, -7.245, 17.829], [-2.983, -0.344, 18.492], [-1.287, -6.185, 18.517], [-2.14, -3.277, 18.454], [-3.789, -2.184, 19.1], [-2.157, -7.975, 19.206], [-2.97, -5.191, 19.125]]}, "structure_relaxed_in_r2scan": {"lattice_angstrom": [[-5.035, 0.0, 0.0], [2.518, -8.722, 0.0], [2.041, 0.164, 34.354]], "species": ["N", "N", "N", "Ti", "Ti", "Ti", "N", "N", "N", "Ti", "Ti", "N", "N", "N", "Ti", "Ti", "Ti", "Ti", "O", "O", "O", "O", "O", "O", "O", "O", "C", "C", "C", "C", "C", "C", "C", "C", "C", "C", "C", "C", "C", "C", "C", "C", "C", "C", "C", "C", "C", "C", "C", "C", "C", "C", "C", "C", "C", "C", "C", "C", "C", "C", "C", "C", "C", "C", "C", "C", "C", "C", "C", "C", "C", "C", "C", "C", "C", "C", "C", "C", "C", "C", "C", "C", "C", "C", "C", "C", "C", "C", "C", "C", "C", "C", "C", "C", "C", "C", "C", "C", "C", "C", "C", "C", "C", "C", "C", "C", "C", "C", "C", "C", "C", "C", "C", "C", "C", "C", "C", "C", "C", "C", "C", "C", "C", "C", "C", "C", "C", "C", "C", "C", "C", "C", "C", "C", "C", "C", "C", "C", "C", "C", "C", "C", "C", "C", "C", "C", "C", "C", "C", "C", "C", "C", "C", "C", "C", "C", "C", "C", "C", "C", "C", "C", "C", "C", "C", "C", "C", "C", "C", "C", "O", "O", "O", "O", "O", "O", "O", "O", "Ti", "Ti", "Ti", "Ti", "N", "N", "N", "Ti", "Ti", "N", "N", "N", "Ti", "Ti", "Ti", "N", "N", "N", "Ti", "Ti", "Ti", "N", "N", "N", "Ti", "Ti", "Ti", "N", "N", "N", "Ti", "Ti", "Ti", "N", "N", "N", "Ti", "Ti", "Ti"], "cartesian_positions_angstrom": [[-0.855, -7.13, -14.68], [-1.626, -4.223, -14.646], [-2.46, -1.286, -14.618], [-3.336, -3.132, -13.976], [-4.145, -0.22, -13.907], [-2.534, -6.134, -13.886], [0.92, -4.941, -13.381], [0.07, -2.108, -13.266], [1.696, -7.887, -13.159], [-0.741, -4.001, -12.944], [-1.63, -1.038, -12.853], [-2.365, -2.86, -12.185], [-1.526, -5.804, -12.14], [-3.329, -0.053, -12.101], [-2.367, -7.467, -11.263], [0.052, -7.04, -11.224], [-3.727, -1.794, -11.073], [-2.472, -4.415, -10.952], [1.296, -7.987, -9.942], [-3.818, -3.59, -9.915], [-0.01, -1.428, -9.886], [0.029, -5.793, -9.881], [-1.271, -3.665, -9.862], [-1.176, -7.969, -9.843], [-2.494, -1.424, -9.844], [-2.514, -5.889, -9.83], [1.27, -7.99, -8.516], [-3.789, -3.622, -8.496], [0.004, -5.81, -8.499], [-0.006, -1.448, -8.499], [-1.265, -3.646, -8.479], [-1.243, -7.98, -8.47], [-2.518, -1.446, -8.472], [-2.52, -5.833, -8.452], [-1.256, -0.719, -7.983], [-0.008, -2.905, -7.977], [0.012, -7.263, -7.972], [1.257, -5.084, -7.973], [-2.523, -2.906, -7.966], [-1.258, -5.093, -7.956], [-2.514, -7.272, -7.954], [-3.777, -0.721, -7.963], [0.011, -7.265, -6.429], [-2.522, -2.904, -6.425], [1.258, -5.082, -6.426], [-0.002, -2.905, -6.429], [-1.256, -0.721, -6.433], [-2.52, -7.276, -6.418], [-1.257, -5.089, -6.418], [-3.777, -0.728, -6.425], [-1.259, -2.176, -5.916], [-3.78, -2.18, -5.907], [0.001, -4.358, -5.91], [-1.256, -6.545, -5.913], [1.262, -6.538, -5.908], [-2.519, -4.357, -5.912], [-2.515, 0.002, -5.915], [-2.516, -8.725, -5.905], [-3.778, -2.182, -4.365], [-1.257, -2.179, -4.37], [-0.0, -4.361, -4.368], [-1.257, -6.539, -4.37], [1.262, -6.54, -4.366], [-2.515, -4.359, -4.37], [-0.0, -8.721, -4.372], [2.52, -8.721, -4.365], [0.001, -1.451, -3.853], [1.259, -7.996, -3.854], [0.002, -5.815, -3.855], [-2.517, -1.452, -3.856], [-1.257, -7.992, -3.855], [-2.516, -5.812, -3.855], [-3.776, -3.636, -3.854], [-1.257, -3.632, -3.855], [0.0, -1.454, -2.313], [1.259, -7.995, -2.313], [0.0, -5.814, -2.313], [-2.518, -1.454, -2.313], [-1.259, -7.995, -2.313], [-2.518, -5.814, -2.313], [-3.777, -3.634, -2.313], [-1.259, -3.634, -2.313], [-3.777, -0.727, -1.799], [-2.518, -7.268, -1.799], [1.259, -5.088, -1.799], [-1.259, -0.727, -1.799], [0.0, -7.268, -1.799], [-1.259, -5.088, -1.799], [-2.518, -2.907, -1.799], [0.0, -2.907, -1.799], [-3.777, -0.727, -0.257], [-2.518, -7.268, -0.257], [1.259, -5.088, -0.257], [-1.259, -0.727, -0.257], [0.0, -7.268, -0.257], [-1.259, -5.088, -0.257], [-2.518, -2.907, -0.257], [0.0, -2.907, -0.257], [-2.518, 0.0, 0.257], [-1.259, -6.541, 0.257], [-2.518, -4.361, 0.257], [0.0, 0.0, 0.257], [1.259, -6.541, 0.257], [0.0, -4.361, 0.257], [-1.259, -2.18, 0.257], [-3.777, -2.18, 0.257], [-2.518, 0.0, 1.799], [-1.259, -6.541, 1.799], [-2.518, -4.361, 1.799], [0.0, 0.0, 1.799], [1.259, -6.541, 1.799], [0.0, -4.361, 1.799], [-1.259, -2.18, 1.799], [-3.777, -2.18, 1.799], [1.259, -7.995, 2.313], [0.0, -5.814, 2.313], [-1.259, -3.634, 2.313], [-1.259, -7.995, 2.313], [-2.518, -5.814, 2.313], [-3.777, -3.634, 2.313], [0.0, -1.454, 2.313], [-2.518, -1.454, 2.313], [1.256, -7.998, 3.854], [-0.002, -5.816, 3.853], [-1.261, -3.637, 3.852], [-1.26, -7.998, 3.856], [-2.52, -5.822, 3.854], [-3.777, -3.634, 3.858], [-0.002, -1.454, 3.856], [-2.518, -1.453, 3.853], [-3.777, -0.73, 4.368], [-1.26, -0.729, 4.369], [-2.516, -2.905, 4.367], [-0.004, -2.909, 4.369], [-0.001, -7.27, 4.367], [-2.522, -7.273, 4.371], [1.258, -5.09, 4.368], [-1.262, -5.09, 4.362], [-3.778, -0.731, 5.91], [-1.261, -0.729, 5.909], [-1.26, -5.09, 5.901], [-2.517, -2.912, 5.91], [1.254, -5.09, 5.912], [-0.006, -7.275, 5.909], [-2.522, -7.269, 5.914], [0.0, -2.913, 5.917], [-2.516, -4.366, 6.424], [-5.038, -0.002, 6.423], [-1.258, -2.182, 6.425], [-1.259, -6.537, 6.42], [1.246, -6.545, 6.424], [-0.001, -8.731, 6.428], [-0.006, -4.37, 6.434], [-3.773, -2.182, 6.424], [2.516, -8.72, 7.96], [-2.519, -4.368, 7.962], [-1.266, -6.541, 7.955], [1.245, -6.548, 7.968], [-1.253, -2.186, 7.973], [-0.002, -8.73, 7.974], [-3.774, -2.188, 7.964], [-0.006, -4.371, 7.984], [-1.258, -7.979, 8.453], [-2.536, -5.83, 8.469], [-3.779, -3.648, 8.472], [0.005, -1.448, 8.478], [-2.508, -1.471, 8.495], [-1.255, -3.642, 8.5], [1.252, -8.001, 8.498], [-0.014, -5.823, 8.516], [-1.266, -7.923, 9.831], [-2.602, -5.842, 9.842], [-3.803, -3.673, 9.844], [0.01, -1.425, 9.861], [1.231, -8.02, 9.879], [-1.251, -3.667, 9.886], [-2.478, -1.499, 9.914], [-0.04, -5.824, 9.941], [-3.824, -0.676, 10.953], [-2.57, -3.3, 11.073], [1.204, -6.773, 11.222], [-1.412, -6.348, 11.262], [-2.971, -5.039, 12.1], [-2.256, -8.01, 12.138], [-3.934, -2.234, 12.183], [0.366, -4.056, 12.85], [-0.523, -1.092, 12.942], [-0.442, -5.928, 13.158], [-1.335, -2.986, 13.264], [-2.185, -0.153, 13.379], [-1.248, -7.682, 13.885], [-2.155, -4.874, 13.906], [-2.964, -1.962, 13.975], [-3.841, -3.808, 14.617], [-4.675, -0.872, 14.644], [-2.927, -6.686, 14.678], [1.214, -8.453, 15.241], [0.415, -5.679, 15.175], [-0.506, -2.76, 15.3], [-1.294, -4.601, 15.9], [-2.129, -1.668, 15.92], [-0.465, -7.485, 15.865], [-2.098, -6.419, 16.566], [-3.014, -3.546, 16.525], [-3.832, -0.633, 16.502], [0.388, -2.465, 17.176], [2.067, -8.256, 17.182], [1.227, -5.396, 17.17], [-0.427, -4.298, 17.85], [-1.244, -1.385, 17.828], [0.356, -7.233, 17.786], [-2.965, -0.329, 18.453], [-1.277, -6.167, 18.488], [-2.13, -3.262, 18.432], [-3.753, -2.17, 19.052], [-2.156, -7.973, 19.177], [-2.956, -5.199, 19.112]]}}], "notes_on_the_results": {"notes": ["the search could add or remove atoms at the chemical potentials given, as if from a reservoir, and the interface energy includes what that gained; had the two crystals been their only source, with pure elements left over, the same cells would give −2.69 J/m², or less if those elements reacted in turn"]}, "run_times": ["structure search with the learned potential PET-MAD, 5 runs (121 to 233 atoms): 1,181 to 1,900 s each on 16 vCPUs (AMD EPYC).", "r²SCAN relaxation in our DFT code, 4 runs (149 to 233 atoms): 215 to 637 s each on 16 vCPUs (Intel Xeon).", "r²SCAN single point in our DFT code, 4 runs (149 to 233 atoms): 311 to 1,412 s each on 16 vCPUs (AMD EPYC, Intel Xeon)."]}